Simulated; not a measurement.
{"formula": "LaMg6Si2", "space_group": "P4/mmm", "property": "orbital make-up of the electronic states", "method": {"name": "r²SCAN, with Löwdin's projections of the states", "program": "our DFT code", "known_error": "In our tests on 61 crystals, our DFT code and VASP agreed within 0.05 eV on a centre and 1 point on a share nine times in ten, but another choice of orbitals often changes a share by 10 to 60% of itself, and typically moves a centre by 0.1 eV, or by 0.3 for an early metal's d and 0.7 for a metal's p."}, "notes": ["Our DFT code projects the states on free atoms' orbitals, made orthogonal by Löwdin's method, and our own script averages over energy, so counts and shares are approximate.", "A shell's centre is the mean energy of the middle 80% of its filled states, over all its element's atoms, and its marks are the means around their 10% and 90% points. Its count includes its share of the bonds, so a formally empty shell has one too.", "Energies are from the Fermi level, and states are counted down to −12 eV, or −17 for La 5d and Si 3p. A shell may have gaps between its marks, so its centre is a mean and needn't be a level. Weight in a distant band can pull a mark far out, and the centre too.", "Densities of states are of both spins, and are converged to about 5%, except beside narrow peaks and in dips. Those at the Fermi level are averaged over about 0.1 eV, so beside a steep edge they take in its tail.", "The d shell of La is wide enough to take in part of the neighbours' states, so its weight in the filled states and at the Fermi level can be too high.", "The f shell of La is empty in the free atom, so its count is mixed in from other states, and its weight in the filled states and at the Fermi level depends much on the projection."], "caution": "Some of these results are doubtful; see the notes after them.", "structure": {"cell": {"a": 4.352, "c": 10.446}, "sites": [["La", "1a", 0, 0, 0], ["Mg", "1b", 0, 0, 0.5], ["Mg", "1d", 0.5, 0.5, 0.5], ["Mg", "4i", 0, 0.5, 0.2741], ["Si", "2h", 0.5, 0.5, 0.1141]], "relaxed_in": "r²SCAN", "starting_structure": "a calculated one from the Alexandria database"}, "values": {"filled_shells": {"La 5d": {"electrons_per_atom": 2.5, "centre_eV": -2.24, "lower_mark_eV": -6.8, "upper_mark_eV": -0.4}, "La 4f": {"electrons_per_atom": 0.2, "centre_eV": -1.5, "lower_mark_eV": -4.5, "upper_mark_eV": -0.2}, "Si 3p": {"electrons_per_atom": 3.6, "centre_eV": -2.84, "lower_mark_eV": -5.6, "upper_mark_eV": -1.0}}, "states_at_the_fermi_level_per_eV_per_atom": 0.27, "mean_states_per_eV_per_atom_in_ranges_from_the_fermi_level": {"−1.5 to 0 eV": 0.35, "−0.3 to 0 eV": 0.3, "0 to 0.3 eV": 0.31, "0 to 1.5 eV": 0.47}, "shares_at_the_fermi_level_percent": {"Si 3p": 17, "La 5d": 17, "La 4f": 4, "the rest": 63}, "states_at_the_fermi_level_per_eV_per_atom_of_its_element": {"La 5d": 0.39, "La 4f": 0.084, "Si 3p": 0.2}}, "ground_state": {"method": "r²SCAN", "program": "our DFT code", "energy_above_hull_meV_per_atom": 16, "magnetic_order": "none"}, "notes_on_the_results": {"notes": ["Within 1.5 eV of the Fermi level the density of states, per eV and atom and averaged over about 0.1 eV, is highest (0.64) at the upper end of that range. Within 1.5 eV of the Fermi level it is lowest (0.25) at −0.05 eV.", "The rest of the states lies in shells that aren't named, such as most elements' outer s, or in no orbital, as between the atoms. At the Fermi level it is so large that the named shells are a poor description. Most metals' empty p shells aren't projected on, so their neighbours' counts and shares take in part of that weight."]}, "run_times": {"this_property": ["Our DFT code, r²SCAN single point with density of states (9 atoms, 256 k-points, 1,575-point k-mesh for the density of states): 11 s on 16 vCPUs (AMD EPYC)."]}}